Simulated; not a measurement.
{"formula": "Ba2MgPt4Sb3", "space_group": "P-4m2", "property": "relaxed structure and formation energy", "method": {"name": "r²SCAN", "program": "our DFT code", "known_error": "On compounds other than oxides and halides in our tests, it missed measured formation enthalpies by 0.06 eV per atom and volumes by 1.6% on average. Its competing phases and elements may have used any of our builds. Put on one zero, their energies agreed within 0.13 meV per atom in nine of ten, but about one magnetic run in fifty ended in another state."}, "notes": ["A learned potential took the relaxation's first steps, and DFT finished it. No distortion of lower symmetry was looked for, except any that an order of spins or orbitals brings, so the crystal may be unstable against one.", "The values with spin–orbit coupling rest on a further run, with no atom moved. All the others leave it out. In our tests on six compounds, our DFT code and VASP differed by 0.01 eV per atom on average in the coupling's effect on the formation energy.", "The hull is built from a list of measured and predicted phases of these elements, in the same method. Most of those were relaxed by a learned potential and then loosely by DFT, which in a few left the potential's cell as it was.", "In our tests the cohesive energies of 22 transition metals missed by 0.4 eV per atom on average, and a compound carries its elements' errors in proportion.", "The states at the Fermi level are averaged over about 0.1 eV.", "A label such as Pt1 counts that element's sites, in the structure's order.", "The formation energy is relative to bcc Ba, hcp Mg, fcc Pt and rhombohedral Sb.", "Our list of phases has no other structure of this formula, so none was compared."], "structure": {"cell": {"a": 4.71, "c": 10.722}, "sites": [["Ba", "2g", 0, 0.5, 0.2547], ["Mg", "1a", 0, 0, 0], ["Pt", "1c", 0.5, 0.5, 0.5], ["Pt", "1d", 0, 0, 0.5], ["Pt", "2g", 0, 0.5, 0.877], ["Sb", "1b", 0.5, 0.5, 0], ["Sb", "2g", 0, 0.5, 0.6244]], "relaxed_in": "r²SCAN", "before_relaxation": {"source": "a calculated one from the Alexandria database", "space_group": "P-4m2", "cell": {"a": 4.759, "c": 10.713}, "sites": [["Ba", "2g", 0, 0.5, 0.2549], ["Mg", "1a", 0, 0, 0], ["Pt", "1c", 0.5, 0.5, 0.5], ["Pt", "1d", 0, 0, 0.5], ["Pt", "2g", 0, 0.5, 0.8781], ["Sb", "1b", 0.5, 0.5, 0], ["Sb", "2g", 0, 0.5, 0.6245]]}}, "values": {"formation_energy_eV_per_atom": -0.922, "energy_above_hull_meV_per_atom": 37, "cohesive_energy_eV_per_atom": 4.54, "band_gap_eV": 0.0, "states_at_fermi_level_per_eV_per_atom": 0.44, "unenhanced_sommerfeld_coefficient_mJ_per_K2_per_mol_of_atoms": 1.04, "density_g_per_cm3": 10.08, "volume_Å3_per_atom": 23.79, "magnetic_order": "none", "formation_energy_with_spin_orbit_eV_per_atom": -0.888, "band_gap_with_spin_orbit_eV": 0.0, "states_at_fermi_level_with_spin_orbit_per_eV_per_atom": 0.44, "dimensions_of_bonding": 3, "is_polar": false, "nearest_neighbours_Å": {"Mg–Pt": 2.7, "Pt–Sb": 2.7, "Ba–Pt": 3.53}, "neighbours": {"Ba": "8 Pt (4 at 3.53 and 4 at 3.62 Å), 6 Sb (4 at 3.57 and 2 at 3.61 Å) and 2 Mg at 3.61 Å [1 more Sb at 3.96 Å]", "Mg": "4 Pt at 2.70 Å, 4 Sb at 3.33 Å and 4 Ba at 3.61 Å", "Pt1 and Pt2": "4 Sb at 2.71 Å, 4 Pt at 3.33 Å and 4 Ba at 3.53 Å", "Pt3": "2 Mg at 2.70 Å, 3 Sb (2 at 2.70 and 1 at 2.71 Å) and 4 Ba at 3.62 Å", "Sb1": "4 Pt at 2.70 Å, 4 Mg at 3.33 Å and 4 Ba at 3.61 Å", "Sb2": "5 Pt at 2.71 Å and 4 Ba at 3.57 Å [1 more Ba at 3.96 Å]"}, "lowest_mixture_of_other_formulas": [{"formula": "BaPt2Sb2", "space_group": "C2/m", "share_of_atoms": 0.5, "formation_energy_eV_per_atom": -0.897, "structure_is_from": "our own calculations"}, {"formula": "BaPtSb", "space_group": "P-6m2", "share_of_atoms": 0.3, "formation_energy_eV_per_atom": -1.094, "structure_is_from": "the Materials Project"}, {"formula": "MgPt", "space_group": "P4/mmm", "share_of_atoms": 0.2, "formation_energy_eV_per_atom": -0.912, "structure_is_by_analogy": true}], "energy_above_that_mixture_meV_per_atom": 37}, "notes_on_the_results": {"notes": ["No lower state came from starting with parallel or opposed spins."]}, "run_times": {"relaxation_and_ground_state": ["The learned potential PET-MAD, first guess at the structure, which DFT may not use (10 atoms): 10 s on 4 vCPUs (Intel Xeon).", "Our DFT code, r²SCAN single point, 8 runs: from 13 s (10 atoms, 128 k-points, light settings) to 46 s (20 atoms, 64 k-points, spin-polarised, light settings) on 4 vCPUs (AMD EPYC), summing to 3.2 min.", "Our DFT code, r²SCAN single point, 2 runs (20 atoms, 64 k-points, spin-polarised, light settings): 22 to 27 s each on 16 vCPUs (AMD EPYC).", "Our DFT code, r²SCAN relaxation, 2 runs (10 atoms): 15 s (192 k-points, 5 steps) and 18 s (384 k-points, 4 steps) on 16 vCPUs (AMD EPYC).", "Our DFT code, r²SCAN single point with band energies (10 atoms, 196 k-points, bands at 111 k-points): 15 s on 16 vCPUs (AMD EPYC).", "Our DFT code, r²SCAN single point with density of states (10 atoms, 72 k-points, 576-point k-mesh for the density of states): 37 s on 4 vCPUs (AMD EPYC).", "Our DFT code, r²SCAN+SOC single point with density of states (10 atoms, 72 k-points, 576-point k-mesh for the density of states): 38 s on 16 vCPUs (AMD EPYC).", "Together these used 52 vCPU-minutes."]}}